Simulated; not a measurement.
{"formula": "Mn23FeO32", "space_group": "P-1", "property": "refractive index and optical absorption", "method": {"name": "r²SCAN+U by independent particles, moved to HSE06's gap, without excitons, local fields, phonons or spin–orbit coupling", "program": "dft", "known_error": "We have no test on magnets, and in our tests on 54 other crystals with direct gaps over 1.2 eV, it missed the refractive index measured below the gap by 3% on average."}, "notes": ["In a magnet one shift for all transitions is crude, and those within an ion's own shell, which colour many such crystals, are missing. Its magnetic order, with its orbitals, has less symmetry than the given structure, and so adds to any difference between polarisations. Domains, or warmth, would average that part out.", "The onsets share the error of HSE06's gap. In our tests on 44 magnetic insulators of 3d metals, HSE06 missed the measured gap, mostly an edge of absorption, by 0.7 eV on average, and was usually too wide.", "The remaining notes are on the crystal's structure and ground state.", "In our tests on oxides, the gap in r²SCAN with a U missed measured ones by 0.5 eV on average, and was about as often too wide as too narrow.", "r²SCAN+U can choose the wrong magnetic order, or give one to a crystal that really has none."], "caution": "The crystal's structure or ground state is in some doubt; see the notes after the results.", "values": {"refractive_index_at_long_wavelengths": 2.18, "electronic_permittivity": 4.74, "refractive_index_at_589_nm": 2.3, "refractive_index_at_589_nm_by_polarisation": {"at 39° from a": 2.06, "at 51° from a": 2.39, "at 34° from c": 2.43}, "birefringence_at_long_wavelengths": 0.325, "birefringence_at_589_nm": 0.373, "abbe_number": null, "onset_of_direct_absorption_at_1_per_μm_eV": 2.65, "onset_above_band_gap_eV": 0.1, "onset_of_direct_absorption_at_10_per_μm_eV": 3.35, "direct_absorption_at_589_nm_per_μm": 0, "efficiency_of_an_ideal_solar_cell_0.5_μm_thick_by_direct_absorption_percent": 9.1}, "structure": {"cell": {"a": 6.258, "b": 10.276, "c": 10.28, "alpha": 105.17, "beta": 94.78, "gamma": 94.48}, "sites": [["Mn", "1a", 0, 0, 0], ["Mn", "1e", 0.5, 0.5, 0], ["Mn", "1f", 0.5, 0, 0.5], ["Mn", "2i", 0.0014, 0.5645, 0.1872], ["Mn", "2i", 0.0019, 0.9382, 0.312], ["Mn", "2i", 0.0066, 0.7477, 0.7478], ["Mn", "2i", 0.2442, 0.2508, 0.5038], ["Mn", "2i", 0.2489, 0.2501, 0.0008], ["Mn", "2i", 0.2516, 0.7507, -0.0009], ["Mn", "2i", 0.2548, 0.7507, 0.4994], ["Mn", "2i", 0.4913, 0.4357, 0.3138], ["Mn", "2i", 0.4989, 0.2504, 0.7513], ["Mn", "2i", 0.5013, 0.9373, 0.8115], ["Fe", "1g", 0, 0.5, 0.5], ["O", "2i", 0.0054, 0.1294, 0.8937], ["O", "2i", 0.0046, 0.1438, 0.3794], ["O", "2i", 0.01, 0.6425, 0.8769], ["O", "2i", 0.012, 0.6327, 0.3905], ["O", "2i", 0.2139, 0.3729, 0.3862], ["O", "2i", 0.2263, 0.1296, 0.1163], ["O", "2i", 0.229, 0.8651, 0.8777], ["O", "2i", 0.2395, 0.6311, 0.6159], ["O", "2i", 0.2708, 0.135, 0.6232], ["O", "2i", 0.2718, 0.372, 0.8864], ["O", "2i", 0.2733, 0.6356, 0.1205], ["O", "2i", 0.2743, 0.8723, 0.3847], ["O", "2i", 0.4888, 0.3574, 0.6231], ["O", "2i", 0.4902, 0.3723, 0.1082], ["O", "2i", 0.4945, 0.8571, 0.1203], ["O", "2i", 0.4991, 0.8703, 0.6062]], "relaxed_in": "r²SCAN+U (U = 1.7 eV on Mn and 2.5 eV on Fe)", "starting_structure": "a calculated one from the Materials Project"}, "ground_state": {"method": "r²SCAN+U", "program": "dft", "energy_above_hull_meV_per_atom": 3, "magnetic_order": "ferrimagnetic"}, "notes_on_the_results": {"notes": ["Every transition is moved up by 1.26 eV, which makes the least direct gap 2.56 eV, as in HSE06. That is also its band gap, to within 0.02 eV. The calculated cell is nearly 4 copies of a smaller one, whose bands it folds together, so the least direct gap here may be an indirect gap of that smaller cell.", "The transition across r²SCAN+U's least direct gap, at Γ in this cell's folded zone, is forbidden or nearly so: its Kane energy 2|p|²/m is under 0.01 eV. The first transition at that point whose mean Kane energy is 1 eV or more lies 2.47 eV higher.", "Some polarisation reaches 1 per μm at 2.62 eV, and at 2.84 eV all of them do, a spread of 0.23 eV. The first polarisation lies at 52° from a and the last at 41° from a, 86° apart.", "Up to 10 eV, the mean ε₂, smoothed by 0.1 eV, has peaks of 3.2 at 3.9 eV, 4.5 at 5.9 eV and 4.5 at 7.5 eV.", "The mean index rises by 0.1471 from 656 to 486 nm, for an Abbe number of 8.8, which doesn't count, since the crystal absorbs at or near those wavelengths.", "Sunlight (AM1.5G) offers 5.7 mA/cm² above the band gap of 2.55 eV, of which a film 500 nm thick on a mirror, with no reflection at its front, absorbs 4.4. With only the radiative loss of a perfect absorber with that gap, a film's efficiency would be 9.1%.", "The remaining notes are on the crystal's structure and ground state.", "In its magnetic order, a distortion shifts atoms by up to 0.01 Å, which is averaged out in the structure that is given."]}, "run_times": {"this_property": ["HSE06 single point with band energies (56 atoms, 12 k-points, bands at 6 k-points, spin-polarised): 6.9 min on 32 vCPUs (Intel Xeon).", "r²SCAN+U single point with independent-particle optics (56 atoms, 90 k-points, 45-point k-mesh for the optics, 552 bands, k·p interpolation between the k-points, spin-polarised): 11 min on 32 vCPUs (Intel Xeon).", "r²SCAN+U single point with independent-particle optics (56 atoms, 90 k-points, 1 k-point for the optics, 189 empty bands, spin-polarised): 55 min on 16 vCPUs (Intel Xeon).", "Together these used 24 vCPU-hours."]}}